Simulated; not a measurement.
{"formula": "InAs", "space_group": "F-43m", "property": "point defect", "of": {"defect": "Li on In's site"}, "method": {"name": "DD-RSH-CAM supercell at one k-point, with the atoms relaxed from where r²SCAN+rVV10 left them after a search in PBEsol, and corrected for its size, with r²SCAN+rVV10's changes of energy in a larger supercell of 128 atoms", "program": "VASP 6.6.1, with our DFT code for the band gap and the permittivities, and pydefect 0.10.1 for the correction", "known_error": "This sort of defect wasn't checked systematically, but donors' levels deeper than 0.1 eV were 0.4 eV from measured ones on average, and anion vacancies' 0.2 eV; those tests had no larger supercell and no relaxation in the hybrid. This method failed a later check on impurities in Ge, which was that check's only host with a gap under 1 eV. It missed 3 of 7 measured levels, and we allowed at most a fifth. With each missed one put at a band edge, it was off by 30% of the gap on average, and a guess of mid-gap by 38%. That leaves out 23 more, which it hadn't settled or hadn't been run for."}, "notes": ["Those differ slightly, which adds to the error of any difference between the runs, and can by itself fail a check.", "Only the nearest neighbours are listed, so longer bonds may be left out.", "A shallow level's depth isn't the hybrid's own, since the model takes its mass and permittivity from the study in r²SCAN."], "caution": "Some of these results are doubtful; see the notes after them.", "values": {"host_band_gap_eV": 0.47, "stable_charges": [0, -1, -2], "further_charges_may_be_stable": true, "transition_levels": [{"charges": "0/-1", "above_valence_band_eV": 0.02, "below_conduction_band_eV": 0.45, "kind": "shallow acceptor"}, {"charges": "-1/-2", "above_valence_band_eV": 0.09, "below_conduction_band_eV": 0.38, "kind": "shallow acceptor"}]}, "structure": {"cell": {"a": 6.082}, "sites": [["In", "4a", 0, 0, 0], ["As", "4c", 0.25, 0.25, 0.25]], "relaxed_in": "r²SCAN+rVV10", "starting_structure": "a measured one from the Crystallography Open Database"}, "ground_state": {"method": "r²SCAN+rVV10", "program": "our DFT code", "energy_above_hull_meV_per_atom": 0, "magnetic_order": "none"}, "notes_on_the_results": {"notes": ["Charges from 0 to −2 were calculated, in a supercell of 54 atoms whose images lie 12.9 Å apart. There, at one mean-value k-point, away from Γ, VASP relaxed eight defect structures with PBEsol, and then, with r²SCAN+rVV10, the best at each charge that the defect held. A relaxation stops, often at its first step in the second functional, once it is predicted to gain under 4 meV more in the first or 8 meV in the second, and that gain is counted. One that runs out of steps may have up to 50 meV left. The size correction (after Kumagai and Oba) uses a static permittivity of 14.9, from our DFT code's perturbation theory with r²SCAN. That functional gives this crystal a direct gap of only 0.15 eV, so the permittivity is a rough one, from a coarse k-mesh that avoids the points of high symmetry.", "VASP then relaxed the perfect cell and two of the defect's structures in DD-RSH-CAM, on the same lattice but without dispersion forces. The perfect cell's atoms hardly moved. The valence-band top is the perfect cell's highest level, moved by r²SCAN's step from its k-point to the true top, and the gap of 0.5 eV is DD-RSH-CAM's by our DFT code. DD-RSH-CAM's share of exact exchange falls from 100% at short range to 7% at long range, which is the inverse of the crystal's electronic permittivity, and is half way between at 0.4 Å.", "With r²SCAN+rVV10, VASP also relaxed the states that are stable or nearly so in a larger supercell, of 128 atoms whose images lie 17.2 Å apart, and corrected them likewise. That changed their energies by +0.01 eV at −2. DD-RSH-CAM wasn't run in that cell, and its energies at those charges are given the same changes.", "As the Fermi level rises through the gap, the defect's charge goes from 0 to −1, then −2. (0/−1) is shallow: no deeper state of its hole was found, and a hydrogen-like model with a calculated band mass of 0.37 free-electron masses binds it by roughly 0.023 eV. (−1/−2) is shallow: no deeper state of its hole was found, and a hydrogen-like model with a calculated band mass of 0.37 free-electron masses binds it by roughly 0.09 eV. No positive state was found to be stable in the gap.", "Counting from the valence-band top, the study from r²SCAN+rVV10's energies, in HSE06's gap of 0.4 eV, has (0/−1) shallow, about 0.023 eV from the valence-band top by a hydrogen-like model; (−1/−2) shallow, about 0.09 eV from the valence-band top by a hydrogen-like model.", "At a charge of −2, it has 4 As at 2.44 to 2.49 Å, where In had 4 As at 2.63 Å.", "In DD-RSH-CAM some of the charge is in a band at a charge of −1, so that state is left out.", "The defect's own relaxation in DD-RSH-CAM gained 0.00 eV at −2.", "No run was made at a positive charge, since the search stops where PBEsol shows no level of the defect's own for more holes, so such a state isn't ruled out.", "These further numbers aren't settled. A state at a charge of −1 isn't counted, since some of the charge is in a band. If it is counted, then by DD-RSH-CAM's own states, at −1 and −2, (−1/−2) lies 0.05 eV below the conduction-band bottom. The energy of so spread a hole depends on the cell. At its one k-point, the perfect crystal's highest filled level lies 0.09 eV below the valence-band top, and the hole gains up to 0.12 eV by exchange with itself.", "The functionals r²SCAN+rVV10, HSE06 and DD-RSH-CAM agree that this defect can turn negative (an acceptor level), and that it is stable at a charge of 0, −1 and −2. A level counts here however deep it is, and needn't dope the crystal. Further charges may be stable in each. Of the levels that can be compared, (−1/−2) differs most: r²SCAN+rVV10, HSE06 and DD-RSH-CAM make it shallow by the same hydrogen-like model, and differ by 2% of the gap. These results aren't independent: each hybrid starts from r²SCAN+rVV10's structures and spins and tries no other charge, and r²SCAN+rVV10 takes HSE06's band edges.", "Across a series of dopants on In's site in this crystal, r²SCAN+rVV10 and HSE06 only partly agree on the trend of the levels that both give as values. Among 14 dopants, 27 pairs of those levels have the same charges and lie at least 5% of the gap apart in some functional, and both put 20 of these pairs in the same order. That leaves out any level that one of them doesn't settle, on which they may agree less. On whether a dopant can turn positive, negative, both or neither anywhere in the gap, they agree for 20 of the 21 whose stable charges both give. DD-RSH-CAM has too few of those levels to be compared.", "The remaining notes are on the crystal's structure and ground state.", "In r²SCAN+rVV10, a gap as narrow as this crystal's is often half the real one, or less."]}, "run_times": {"this_property": ["Our DFT code, r²SCAN DFPT permittivity and Born charges with their ground state (2 atoms, 9×9×9 k-mesh, 14×14×14 k-mesh for the density and further k-points of its own for the field's response): 18 s on 4 vCPUs (Intel Xeon).", "Our DFT code, RPA@r²SCAN dielectric matrix at one q-point with its ground state (2 atoms, 2×2×2 k-mesh, 505 empty bands, 150 eV screening cutoff): 3 s on 4 vCPUs (Intel Xeon).", "Our DFT code, DD-RSH-CAM single point (2 atoms, 7×7×7 k-mesh): 9 s on 16 vCPUs (Intel Xeon).", "Our DFT code, DD-RSH-CAM's screened stand-in single point with band energies, 2 runs (2 atoms, 7×7×7 k-mesh): 13 s (bands at 1 k-point) and 17 s (bands at 2 k-points) on 16 vCPUs (Intel Xeon).", "Our DFT code, r²SCAN single point, 2 runs (2 atoms): 2 s (6×6×6 k-mesh) and 6 s (9×9×9 k-mesh) on 4 vCPUs (AMD EPYC 9R45).", "Our DFT code, r²SCAN single point with band energies, 4 runs (2 atoms, 7×7×7 k-mesh): from 3 s (bands at 2 k-points) to 5 s (bands at 4 k-points) on 4 vCPUs, summing to 16 s.", "Our DFT code, HSE06 single point with band energies, 2 runs (2 atoms, 7×7×7 k-mesh): 5 s (bands at 1 k-point) and 17 s (bands at 2 k-points) on 16 vCPUs (AMD EPYC).", "Our DFT code, r²SCAN DFPT permittivity and Born charges with their ground state (2 atoms, 5×5×5 k-mesh): 16 s on 4 vCPUs (Intel Xeon Platinum 8488C).", "Our DFT code, r²SCAN DFPT Γ-point phonons with their ground state (2 atoms, 5×5×5 k-mesh): 31 s on 4 vCPUs (Intel Xeon Platinum 8259CL).", "pydefect, finite-size charge corrections, 9 runs: 2 to 3 s each on 4 vCPUs, summing to 19 s.", "Its runs, timed or not, include those on the perfect crystal, and the semilocal search for the defect's structures."]}}